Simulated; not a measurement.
{"formula": "TmCoC2", "space_group": "Amm2", "property": "orbital make-up of the electronic states", "method": {"name": "r²SCAN, with Löwdin's projections of the states", "program": "our DFT code", "known_error": "In our tests on 61 crystals, our DFT code and VASP agreed within 0.05 eV on a centre and 1 point on a share nine times in ten, but another choice of orbitals often changes a share by 10 to 60% of itself, and typically moves a centre by 0.1 eV, or by 0.3 for an early metal's d and 0.7 for a metal's p."}, "notes": ["Our DFT code projects the states on free atoms' orbitals, made orthogonal by Löwdin's method, and our own script averages over energy, so counts and shares are approximate.", "A shell's centre is the mean energy of the middle 80% of its filled states, over all its element's atoms, and its marks are the means around their 10% and 90% points. Its count includes its share of the bonds, so a formally empty shell has one too.", "Energies are from the Fermi level, and states are counted down to −12 eV, or −17 for Tm 5d and C 2p. A shell may have gaps between its marks, so its centre is a mean and needn't be a level. Weight in a distant band can pull a mark far out, and the centre too.", "Densities of states are of both spins, and are converged to about 5%, except beside narrow peaks and in dips. Those at the Fermi level are averaged over about 0.1 eV, so beside a steep edge they take in its tail.", "The rest of the states lies in shells that aren't named, such as most elements' outer s, or in no orbital, as between the atoms. Most metals' empty p shells aren't projected on, so their neighbours' counts and shares take in part of that weight.", "The d shell of Tm is wide enough to take in part of the neighbours' states, so its weight in the filled states and at the Fermi level can be too high.", "The remaining notes are on the crystal's structure and ground state.", "Tm is calculated as trivalent, with its 4f electrons held in the core, so their moment and levels are left out. Its PAW file is pslibrary's, regenerated with an added f projector that was set by agreement with VASP."], "values": {"filled_shells": {"Tm 5d": {"electrons_per_atom": 2.0, "centre_eV": -4.1, "lower_mark_eV": -11.1, "upper_mark_eV": -0.9}, "Co 3d": {"electrons_per_atom": 7.8, "centre_eV": -1.91, "lower_mark_eV": -4.8, "upper_mark_eV": -0.5}, "C 2p": {"electrons_per_atom": 3.3, "centre_eV": -5.28, "lower_mark_eV": -10.1, "upper_mark_eV": -1.8}}, "states_at_the_fermi_level_per_eV_per_atom": 0.36, "mean_states_per_eV_per_atom_in_ranges_from_the_fermi_level": {"−1.5 to 0 eV": 0.68, "−0.3 to 0 eV": 0.36, "0 to 0.3 eV": 0.32, "0 to 1.5 eV": 0.28}, "shares_at_the_fermi_level_percent": {"Co 3d": 58, "C 2p": 19, "Tm 5d": 17, "the rest": 6}, "states_at_the_fermi_level_per_eV_per_atom_of_its_element": {"Tm 5d": 0.24, "Co 3d": 0.82, "C 2p": 0.13}}, "structure": {"cell": {"a": 3.467, "b": 4.45, "c": 5.921}, "sites": [["Tm", "2a", 0, 0, 0], ["Co", "2b", 0.5, 0, 0.384], ["C", "4e", 0.5, 0.1546, 0.693]], "relaxed_in": "r²SCAN", "starting_structure": "a calculated one from the Materials Project"}, "ground_state": {"method": "r²SCAN", "program": "our DFT code", "energy_above_hull_meV_per_atom": 0, "magnetic_order_without_4f_moments": "none"}, "notes_on_the_results": {"notes": ["Within 1.5 eV of the Fermi level the density of states, per eV and atom and averaged over about 0.1 eV, is highest (1.07) at −1.15 eV. It stays above half of that from −1.43 to −0.33 eV. Within 1.5 eV of the Fermi level it is lowest (0.22) at +0.65 eV."]}, "run_times": {"this_property": ["Our DFT code, r²SCAN single point with density of states (4 atoms, 10×10×10 k-mesh, 6,156-point k-mesh for the density of states): 44 s on 4 vCPUs (AMD EPYC)."]}}